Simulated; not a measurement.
{"formula": "CoAl2", "space_group": "Fddd", "property": "plasma frequency and Fermi velocity", "method": {"name": "r²SCAN", "program": "The DFT code and BoltzTraP2 26.3.1", "known_error": "In our tests on 28 metals, its plasma frequencies missed the measured ones by 13% in the median and were mostly too high, most of all in the magnets Fe and FeSn, at 1.7 and 2.6 times the measured."}, "notes": ["BoltzTraP2 interpolated the bands from 612 irreducible k-points. The sums over the Fermi surface are at 300 K, without spin–orbit coupling. The plasma frequency is Drude's, unscreened. All electrons are taken to have one mean free path λ, which isn't calculated. Correlations that make electrons heavier are left out.", "The remaining notes are on the crystal's structure and ground state.", "r²SCAN puts the magnetic metals Cr, Fe and Co too low in energy beside many of their compounds, so one that has been made can seem unstable, most of all where that element is among its competing phases."], "caution": "The crystal's structure or ground state is in some doubt; see the notes after the results.", "values": {"plasma_frequency_eV": 3.9, "rms_fermi_velocity_1e5_m_per_s": 3.99, "resistivity_times_mean_free_path_1e-16_ohm_m2": 14.0, "lowest_plasma_frequency_eV": 3.38, "highest_plasma_frequency_eV": 4.52, "resistivity_times_mean_free_path_along_best_axis_1e-16_ohm_m2": 11.9, "resistivity_times_mean_free_path_along_worst_axis_1e-16_ohm_m2": 17.3}, "structure": {"origin_choice": 2, "cell": {"a": 4.668, "b": 8.682, "c": 16.023}, "sites": [["Co", "16g", 0.125, 0.125, 0.2541], ["Al", "16f", 0.125, 0.2799, 0.125], ["Al", "16g", 0.125, 0.125, 0.5326]], "relaxed_in": "r²SCAN", "starting_structure": "a guess, made by putting other elements into another crystal's structure, and relaxing or resizing it with learned potentials"}, "ground_state": {"method": "r²SCAN", "program": "dft", "energy_above_hull_meV_per_atom": 95, "magnetic_order": "none"}, "notes_on_the_results": {"notes": ["The plasma frequency is 4.52 eV along a, 3.72 along c and 3.38 along b, with a root mean square of 3.90. On their own k-mesh, these sums have 0.49 states per eV and atom at the Fermi level.", "The resistivity times λ is 11.9 × 10⁻¹⁶ Ω m² along a, 13.8 along c and 17.3 along b, with a harmonic mean of 14.0.", "The remaining notes are on the crystal's structure and ground state.", "Another structure of this formula, one from Alexandria in space group Fd-3m, lies 50 meV per atom below the crystal."]}, "run_times": {"this_property": ["r²SCAN single point with band energies, 5 runs (12 atoms, 320 k-points): from 8 s (bands at 612 k-points) to 26 s (bands at 320 k-points) on 16 vCPUs, summing to 79 s.", "BoltzTraP2, band interpolation and Boltzmann transport, 3 runs (12 atoms, 8 bands): from 6 s (237 irreducible k-points) to 9 s (612 irreducible k-points) on 4 vCPUs (AMD EPYC), summing to 22 s.", "Together these used 23 vCPU-minutes."]}}